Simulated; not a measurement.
{"formula": "V6FeRu", "space_group": "Cmmm", "property": "electric field gradients and quadrupole couplings", "method": {"name": "r²SCAN", "program": "dft", "known_error": "In our tests on 74 crystals, none a known magnet or with a U, 83 quadrupole couplings lay typically 10% from the measured ones, but small ones can be far off, and in four salts with nearly degenerate d orbitals Fe's Mössbauer splittings were mostly 1.6 to 3 times too large."}, "notes": ["The gradients are for atoms at rest. Vzz is the tensor's principal value of largest size. A coupling is the size of eQVzz/h, for the isotope's tabulated quadrupole moment Q (Stone, IAEA, INDC(NDS)-0833, 2021). A site's number counts its element's sites in the structure's order.", "The gradients are those of the magnetic state, whose order, uneven filling of the orbitals or slight distortion can give a site a gradient or an asymmetry that the structure's symmetry forbids. Where it makes a site's atoms differ, the largest is given. An NQR line leaves out the hyperfine field of that order, which would split it.", "The remaining notes are on the crystal's structure and ground state.", "r²SCAN puts the magnetic metals Cr, Fe and Co too low in energy beside many of their compounds, so one that has been made can seem unstable, most of all where that element is among its competing phases.", "r²SCAN can give a metal moments that are too large, or that the real one lacks, and can choose the wrong order."], "caution": "Some of these results are doubtful; see the notes after them.", "structure": {"cell": {"a": 5.881, "b": 8.353, "c": 4.17}, "sites": [["V", "4e", 0.25, 0.25, 0], ["V", "4h", 0.2466, 0, 0.5], ["V", "4j", 0, 0.2479, 0.5], ["Fe", "2a", 0, 0, 0], ["Ru", "2b", 0.5, 0, 0]], "relaxed_in": "r²SCAN", "starting_structure": "a calculated one from the Alexandria database"}, "values": {"sites": {"V1": {"Vzz_1e21_V_per_m2": 0.42, "asymmetry": 0.93, "Vzz_axis": "at 18° to its shortest bond (to Fe)", "isotope": "51V", "quadrupole_coupling_size_MHz": 0.53, "highest_NQR_line_MHz": 0.103}, "V2": {"Vzz_1e21_V_per_m2": -0.33, "asymmetry": 0.93, "Vzz_axis": "along a", "isotope": "51V", "quadrupole_coupling_size_MHz": 0.416, "highest_NQR_line_MHz": 0.081}, "V3": {"Vzz_1e21_V_per_m2": -2.41, "asymmetry": 0.04, "Vzz_axis": "along a", "isotope": "51V", "quadrupole_coupling_size_MHz": 3.03, "highest_NQR_line_MHz": 0.65}, "Fe": {"Vzz_1e21_V_per_m2": 3.0, "asymmetry": 0.08}, "Ru": {"Vzz_1e21_V_per_m2": 7.46, "asymmetry": 0.04, "isotope": "101Ru", "quadrupole_coupling_size_MHz": 82.9, "highest_NQR_line_MHz": 24.9}}}, "ground_state": {"method": "r²SCAN", "program": "dft", "energy_above_hull_meV_per_atom": 28, "magnetic_order": "ferrimagnetic"}, "notes_on_the_results": {"notes": ["By Löwdin's projections, V1's d orbitals hold 3.97 electrons, and dxy + dx²−y² − (dxz + dyz)/2 − dz² is +0.18, with z along the axis of Vzz; V2's d orbitals hold 3.96 electrons, and dxy + dx²−y² − (dxz + dyz)/2 − dz² is −0.01, with z along the axis of Vzz; V3's d orbitals hold 4.07 electrons, and dxy + dx²−y² − (dxz + dyz)/2 − dz² is −0.01, with z along the axis of Vzz. These counts move charge from anions to cations, so they compare only between sites with like neighbours, and to about 0.03 electron. A positive imbalance makes Vzz more positive, but uneven p orbitals, which aren't counted, often outweigh it.", "At Fe and Ru, a coarser mesh of k-points may change the gradient by up to a quarter, or by 0.04 × 10²¹ V/m² where it is small.", "Where the asymmetry is near 1, Vzz's sign and axis say little."]}, "run_times": {"this_property": ["r²SCAN single point with electric field gradients, 2 runs (8 atoms, spin-polarised): 95 s (1,936 k-points) and 2.9 min (3,920 k-points) on 16 vCPUs (AMD EPYC).", "r²SCAN single point (8 atoms, 864 k-points, spin-polarised): 41 s on 16 vCPUs (AMD EPYC).", "Together these used 82 vCPU-minutes."]}}